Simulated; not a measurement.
{"formula": "BaI2", "space_group": "P-62m", "property": "quasiparticle band gap", "method": {"name": "G₀W₀ from r²SCAN, without phonons or spin–orbit coupling, but for the values that name the coupling", "program": "dft", "known_error": "In our tests on 16 semiconductors with heavy atoms, none an oxide, G₀W₀ from r²SCAN missed the measured band gap by 0.2 eV on average without spin–orbit coupling, and by 0.13 with it."}, "notes": ["For the gap with spin–orbit coupling, each band edge is moved as the coupling moves it in r²SCAN.", "Excitons absorb light below this gap: in our calculations on halides by 0.1 eV in a network with a narrow gap, as in PbI₂, and by 0.5 to 2.3 eV where the gap is wide or the complexes are separate, as in NaCl, LiF and Cs₂TiBr₆.", "The DFT code gives the quasiparticle levels, and our own scripts extrapolate them in plane waves and k-points and interpolate them onto a denser mesh of k-points.", "Coordinates of k are in the reciprocal axes of the conventional cell."], "caution": "Some of these results are doubtful; see the notes after them.", "structure": {"cell": {"a": 9.151, "c": 5.142}, "sites": [["Ba", "1a", 0, 0, 0], ["Ba", "2d", "1/3", "2/3", 0.5], ["I", "3f", 0.4072, 0, 0], ["I", "3g", 0.7431, 0, 0.5]], "relaxed_in": "r²SCAN+rVV10", "starting_structure": "a calculated one from the Materials Project"}, "values": {"band_gap_eV": 4.96, "gap_type": "direct, or nearly so", "valence_top_at": "Γ", "conduction_bottom_at": "Γ", "least_direct_gap_eV": 4.96, "numerical_error_eV": 0.06, "quasiparticle_weight_at_valence_top": 0.8, "quasiparticle_weight_at_conduction_bottom": 0.83, "gap_between_the_same_states_in_r²SCAN_eV": 3.41, "gap_between_the_same_states_with_bare_exchange_eV": 9.7, "band_gap_with_spin_orbit_eV": 4.61, "gap_type_with_spin_orbit": "direct", "least_direct_gap_with_spin_orbit_eV": 4.61}, "ground_state": {"method": "r²SCAN+rVV10", "program": "dft", "energy_above_hull_meV_per_atom": 0, "band_gap_eV": 3.35, "band_gap_with_spin_orbit_eV": 3.0, "magnetic_order": "none"}, "notes_on_the_results": {"notes": ["G₀W₀ starts from r²SCAN without rVV10, whose gap on this structure is 3.41 eV.", "Other k-points, in another valley or along a flat band, lie so near an edge in energy that whether the gap is direct is too close to tell. Taken at face value, the valence band is 0.02 eV lower at a point near k = (0.33, 0, 0.25) than at Γ.", "On 36 k-points, with the screening and the empty bands cut off at 100 eV, G₀W₀'s gap is an unconverged 4.71 eV. Extrapolating the mesh, from 12 and 36 points, changes that by 0.00 eV. Extrapolating the basis, by runs with harder PAW files and cutoffs of up to 260 eV on a coarser mesh, and by a remainder that is fitted to higher cutoffs in small cells, changes it by +0.25 eV. The numerical error is about ±0.06 eV, mostly from the basis."]}, "run_times": {"this_property": ["G₀W₀@r²SCAN quasiparticle energies with their ground state, 4 runs (9 atoms): from 18 s (2 k-points, 913 bands, 100 eV screening cutoff) to 90 s (12 k-points, 913 bands, 100 eV screening cutoff) on 4 vCPUs (Intel Xeon), summing to 3.8 min.", "G₀W₀@r²SCAN quasiparticle energies with their ground state, 2 runs (9 atoms): 2.1 min (2 k-points, 3,617 bands, 260 eV screening cutoff) and 2.6 min (36 k-points, 913 bands, 100 eV screening cutoff) on 16 vCPUs (Intel Xeon).", "r²SCAN+rVV10 single point with band energies (9 atoms, 45 k-points, bands at 8 k-points): 19 s on 4 vCPUs (Intel Xeon).", "r²SCAN single point, 2 runs (9 atoms): 14 s (45 k-points) and 18 s (128 k-points) on 4 vCPUs (AMD EPYC).", "r²SCAN single point with band energies, 2 runs (9 atoms, 45 k-points): 15 s (bands at 9 k-points) and 34 s (bands at 45 k-points) on 4 vCPUs (AMD EPYC).", "r²SCAN+SOC single point with band energies (9 atoms, 45 k-points, with a search for the band edges over many further k-points): 17 s on 16 vCPUs (Intel Xeon).", "r²SCAN single point with band energies (9 atoms, 45 k-points, bands at 1 k-point): 11 s on 4 vCPUs (Intel Xeon).", "Together these used 1.7 vCPU-hours."]}}